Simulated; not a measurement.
{"formula": "Cs3ThU2O9", "space_group": "P3m1", "property": "refractive index and optical absorption", "method": {"name": "r²SCAN+U by independent particles, moved to HSE06's gap, without excitons, local fields, phonons or spin–orbit coupling", "program": "dft", "known_error": "We have no test on magnets, and in our tests on 54 other crystals with direct gaps over 1.2 eV, it missed the refractive index measured below the gap by 3% on average."}, "notes": ["In a magnet one shift for all transitions is crude, and those within an ion's own shell, which colour many such crystals, are missing. With uranium, spin–orbit coupling could lower the edge by anything from almost nothing to about 1.2 eV, and no value from this spectrum is corrected for that. If p, d or f levels of uranium form a band edge, spin–orbit coupling mixes them, which can brighten a weak or forbidden transition, though not one that parity forbids. r²SCAN+U misplaces the f levels of uranium, so the transitions from or to them are unreliable.", "Spin–orbit coupling, which is left out, splits a partly filled f shell, and may change the gap and this spectrum markedly.", "The onsets share the error of HSE06's gap. We have no test on such magnets, and in our tests on four magnetic dioxides of actinides HSE06 missed the measured gap by 0.3 eV on average.", "The remaining notes are on the crystal's structure and ground state.", "The ground state's moments on uranium are the spins alone, without the orbital moments that spin–orbit coupling brings. The real moments on uranium, and their order, may be quite different, or they may vanish.", "In our tests on UO₂, CeO₂ and CeF₃, the gap in r²SCAN+U was about 1 to 3 eV too narrow (against the measured gaps in Chen and Kaltsoyannis, J. Phys. Chem. C 126, 11426, 2022; Lukens et al., Chemical Science, 2023; and Itoh et al., Journal of Luminescence, 2009).", "With spin–orbit coupling a gap in r²SCAN+U is usually too narrow, so it needn't be nearer the real one than the gap without.", "r²SCAN+U can choose the wrong magnetic order, or give one to a crystal that really has none.", "With a U, an order of the f orbitals can distort a crystal far more than it really does."], "caution": "The crystal's structure or ground state is in some doubt; see the notes after the results.", "values": {"refractive_index_at_long_wavelengths": 2.05, "electronic_permittivity": 4.21, "refractive_index_at_589_nm": 2.11, "birefringence_at_long_wavelengths": 0.002, "birefringence_at_589_nm": 0.002, "abbe_number": 27, "onset_of_direct_absorption_at_1_per_μm_eV": 4.45, "onset_above_band_gap_eV": 1.46, "onset_of_direct_absorption_at_10_per_μm_eV": 4.55, "direct_absorption_at_589_nm_per_μm": 0, "efficiency_of_an_ideal_solar_cell_0.5_μm_thick_by_direct_absorption_percent": 0.1}, "structure": {"cell": {"a": 6.282, "c": 7.692}, "sites": [["Cs", "1a", 0, 0, 0], ["Cs", "1b", "1/3", "2/3", 0.333], ["Cs", "1c", "2/3", "1/3", 0.6652], ["Th", "1a", 0, 0, 0.5021], ["U", "1b", "1/3", "2/3", 0.8353], ["U", "1c", "2/3", "1/3", 0.1615], ["O", "3d", 0.1739, 0.8261, 0.6757], ["O", "3d", 0.5046, 0.4954, 0.0036], ["O", "3d", 0.8228, 0.1772, 0.3192]], "relaxed_in": "r²SCAN+U (U = 1 eV on uranium)", "starting_structure": "a calculated one from the Alexandria database"}, "ground_state": {"method": "r²SCAN+U", "program": "dft", "energy_above_hull_meV_per_atom": 72, "magnetic_order": "ferromagnetic", "kind_of_order_is_decided_in_this_method": false}, "notes_on_the_results": {"notes": ["Every transition is moved up by 1.45 eV, which makes the least direct gap 3.04 eV, as in HSE06. The band gap in HSE06 is 3.00 eV, and without a phonon or the flip of a spin nothing is absorbed between the two.", "The transition across r²SCAN+U's least direct gap, at H, is forbidden or nearly so: its Kane energy 2|p|²/m is under 0.01 eV. No transition at that point up to 3.0 eV higher has a mean Kane energy of 1 eV.", "Direct absorption that is under 1 per μm, but can still matter in a thick piece, begins at the least direct gap of 3.04 eV.", "The polarisations' onsets lie close together: their spread, from where one reaches 1 per μm to where all do, is 0.01 eV.", "Up to 10 eV, the mean ε₂, smoothed by 0.1 eV, has peaks of 2.8 at 4.7 eV, 3.9 at 7.0 eV and 4.9 at 8.5 eV.", "Sunlight (AM1.5G) offers 1.9 mA/cm² above the band gap of 3.00 eV, of which a film 500 nm thick on a mirror, with no reflection at its front, absorbs 0.0. With only the radiative loss of a perfect absorber with that gap, a film's efficiency would be 0.1%.", "The remaining notes are on the crystal's structure and ground state.", "The crystal's relaxation began in space group P-3m1 with 15 atoms in the primitive cell, and didn't keep that symmetry.", "The magnetic order is undecided, since the lowest states are too close to rank with confidence."]}, "run_times": {"this_property": ["HSE06 single point with band energies, 2 runs (15 atoms, 36 k-points, bands at 3 k-points, spin-polarised): 87 s to 3.4 min each on 16 vCPUs.", "PBEsol+U single point, 2 runs (15 atoms, 18 k-points, spin-polarised): 22 to 25 s each on 4 vCPUs (Intel Xeon).", "PBEsol+U search for the lowest filling of the orbitals (15 atoms, 18 k-points, spin-polarised, light settings): 2.5 min on 4 vCPUs (Intel Xeon).", "r²SCAN+U single point with independent-particle optics, 2 runs (15 atoms, 144 k-points, spin-polarised): 2.0 min (1 k-point for the optics, 60 empty bands) and 43 min (89 empty bands, k·p interpolation between the k-points) on 4 vCPUs (Intel Xeon).", "Together these used 4.5 vCPU-hours."]}}